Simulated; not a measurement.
{"formula": "AgP2Se6", "space_group": "C2/c", "property": "lattice thermal conductivity", "of": {"temperature_K": 300}, "method": {"name": "the phonons' Boltzmann equation with three-phonon, four-phonon and isotope scattering but none by electrons, and wave-like tunnelling between branches, on forces from r²SCAN+rVV10", "program": "The DFT code, phono3py 4.13 and FourPhonon 1.3, with our own scripts for the force constants", "known_error": "In our tests near 300 K, some in PBEsol, crystals that were too anharmonic for this method or had imaginary modes came out at 0.3 to 4 times the measured value."}, "notes": ["The crystal is taken as perfectly ordered, and any mixing of its elements on one kind of site, as in a solid solution, would usually lower the conductivity, and greatly if their masses differ widely.", "An element's sites are numbered in the order in which the structure lists them.", "The supercells' electrons are smeared by 0.2 eV, which weakens any anomaly that comes from the Fermi surface.", "Wavevectors q are in the reciprocal axes of the conventional cell."], "caution": "Some of these results are doubtful; see the notes after them.", "structure": {"cell": {"a": 12.821, "b": 13.373, "c": 5.966, "beta": 116.72}, "sites": [["Ag", "4e", 0, 0.2229, 0.25], ["P", "8f", 0.2188, 0.4214, 0.2725], ["Se", "8f", 0.0942, 0.0824, 0.6087], ["Se", "8f", 0.1369, 0.2869, 0.0704], ["Se", "8f", 0.1485, 0.4307, 0.5619]], "relaxed_in": "r²SCAN+rVV10", "starting_structure": "a calculated one from the Alexandria database"}, "values": {"conductivity_W_per_m_K": null}, "ground_state": {"method": "r²SCAN+rVV10", "program": "dft", "energy_above_hull_meV_per_atom": 77, "magnetic_order": "none"}, "notes_on_the_results": {"notes": ["The conductivity isn't settled, since at 300 K the calculated widths of its phonons are on average 8.9% of their frequencies, and we trust this perturbation theory only up to 8%. Without four-phonon scattering, whose calculated rates are unsure once they are so high, the mean width would be 5.4%. The fitted force constants give no imaginary phonon.", "The solution itself came to 0.39 W/(m K), as a mean over directions. That and the figures below may be far off, and count as no values. In our tests, crystals that were too anharmonic mostly came out at 0.4 to 0.9 times their measured conductivities, but CuI at 4 times. The force constants were fitted to the forces in 78 randomly displaced supercells, without the long-range forces of Born charges, which need a gap.", "By direction, the solution came to 0.43 W/(m K) along a, 0.24 along b and 0.59 along c, and its principal values are 0.24, 0.35 and 0.59. The lowest lies along b.", "In r²SCAN+rVV10 the crystal has no gap, or one of under 0.1 eV. Heat that electrons carry, which is most of a good metal's, is left out, and so is their scattering of phonons. In our test, InAs, InSb and black phosphorus, whose calculated gaps are under 0.1 eV, came within 13% of their measured conductivities. Cu, TiC and θ-TaN came within 15% of the lattice's part in published calculations that have that scattering, but W was 4 times as high. Al was about 2 to 3.5 times as high as published even without it. TiN, HfN, TaC and NbC, which were checked for their high values, were 4 to 9 times as high as published lattice parts.", "The heat capacity is 1.51 MJ/(m³ K). In displacements as large as classical thermal motion's, the cubic forces are 21% of the harmonic ones. The strongest bonds set that figure, which says little of a loosely held atom. Over all the modes, most of which carry little heat, the phonons' widths are on average 8.9% of their frequencies, and would be 5.4% without four-phonon scattering. Four-phonon collisions make 30% of the scattering of those that carry the heat.", "Half of the heat is carried by phonons below 49 cm⁻¹, and nine tenths below 364, in a spectrum that reaches 451 and whose widest gap runs from 213 to 303. Half is carried by free paths of over 1.2 nm, in modes that hold 6.1% of the heat capacity. Half is carried by phonons that are faster than 1.1 km/s, and half by those that live longer than 1.5 ps. These medians follow whichever modes still carry the heat, so more scattering can raise them. Those figures are of the mean over directions. In the worst one, half of the heat is carried by modes that hold 0.57% of the heat capacity, and the carriers' velocities have a median component that way of 0.76 km/s, and their lifetimes a median of 2.2 ps. In the best, those are 5.4%, 1.0 km/s and 1.2 ps.", "By frequency, in steps of 50 cm⁻¹ from zero, the shares of the heat are 51, 22, 5, 2, 1, 0, 8 and 7%, with 5% above 400. By branch, counted from the lowest at each wavevector, the first 6 carry 15, 15, 7, 3, 2 and 2%, and the other 48 together 57%.", "These are the 8 modes with the largest shares of the heat on this mesh of 450 wavevectors, each with its number of equivalent wavevectors, its frequency, speed and lifetime, and their joint share: branch 3 at q = (0, 0, 1/9), ×2, 20 cm⁻¹, 2.6 km/s, 15 ps, 3.7%; branch 1 at q = (0, 0, 1/9), ×2, 12 cm⁻¹, 1.7 km/s, 24 ps, 2.5%; branch 2 at q = (1/5, 1/5, −1/9), ×4, 13 cm⁻¹, 1.7 km/s, 11 ps, 1.9%; branch 2 at q = (1/5, 0, −1/9), ×2, 11 cm⁻¹, 1.5 km/s, 21 ps, 1.8%; branch 2 at q = (0, 0, 1/9), ×2, 13 cm⁻¹, 1.7 km/s, 15 ps, 1.6%; branch 1 at q = (1/5, 1/5, −1/9), ×4, 12 cm⁻¹, 1.8 km/s, 8.3 ps, 1.5%; branch 2 at q = (1/5, 0, 0), ×2, 9 cm⁻¹, 1.7 km/s, 14 ps, 1.4%; branch 2 at q = (0, 1/5, 0), ×2, 8 cm⁻¹, 1.6 km/s, 17 ps, 1.3%. The modes nearest Γ also stand for the longer waves that the mesh misses, so their shares, and those of the lowest frequencies, depend on the mesh. The four-phonon rates are sampled at random, so the lifetime and share of a mode that is scattered mostly that way can be far off.", "It would be 44% higher without four-phonon scattering, the same with one isotope of each element, and 1% higher by relaxation times. Tunnelling between modes gives 44% of it, or 0.17 W/(m K), which is left out of the shares of the heat above. Our own correction for the longest sound waves, which phono3py's mesh samples poorly, gives 5% of the conductivity. In grains of 100 nm, whose walls scatter every phonon, it is 0.38 W/(m K), or 97% as much. That includes 0.17 W/(m K) of tunnelling, which was calculated again with the walls' scattering added to the modes' widths. Of the heat in those grains, tunnelling aside, half is carried below 53 cm⁻¹ and nine tenths below 366, and the lowest three branches carry 33%. With tunnelling, the conductivity within such a grain is 0.42 W/(m K) along a, 0.23 along b and 0.56 along c. Tunnelling isn't calculated again for the mean values without four-phonon scattering and with one isotope of each element, but is held at 0.17 W/(m K).", "By the fitted force constants, the lowest optical mode at Γ is 20 cm⁻¹, with 75% of its kinetic energy on Se (42% on Se2 and 17% on Se1) and 23% on Ag; and the lowest mode of the waves that double the cell, at q = (1/2, 1/2, 0), is 18 cm⁻¹, with 86% of its kinetic energy on Se (40% on Se2 and 34% on Se3) and 11% on P. Under 40 cm⁻¹ the fit can be off by tens of cm⁻¹, and can hide a weak instability. A mode can be low because its atoms are heavy, so these shares needn't show which atom is held most loosely.", "At 300 K its phonons are strongly damped. Heat then also shifts their frequencies, which is left out, and can change the value by a third or more.", "Its harmonic spectrum, by frozen waves, leaves it unsettled whether any mode is imaginary. The lowest came out at 10i cm⁻¹ at q = (1/4, 0, −1/8)."]}, "run_times": {"this_property": ["Drawing of randomly displaced supercells: 1 s on 4 vCPUs (AMD EPYC).", "r²SCAN+rVV10 single point, 82 runs: from 13 s (54 atoms, 12 k-points) to 2.6 min (90 atoms, 12 k-points) on 16 vCPUs, summing to 62 min.", "phono3py and FourPhonon, phonon Boltzmann transport with three-phonon scattering and randomly sampled four-phonon processes, after a fit of force constants to given forces (18 atoms, 450 three-phonon q-points): 6.4 min on 16 vCPUs (Intel Xeon).", "Together these used 18 vCPU-hours."]}}